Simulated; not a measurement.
{"formula": "Ag2NpBr5", "space_group": "P1", "property": "relaxed structure and formation energy", "method": {"name": "r²SCAN+rVV10", "program": "dft", "known_error": "On compounds of Pa to Cm in our tests, with or without rVV10, it missed over 50 measured formation enthalpies by 0.07 to 0.08 eV per atom and 147 volumes by 2.2% on average."}, "notes": ["A learned potential took the relaxation's first steps, and DFT finished it. No distortion of lower symmetry was looked for, except any that an order of spins or orbitals brings, so the crystal may be unstable against one.", "The values with spin–orbit coupling rest on a further run, with no atom moved and the spins started along c. All the others leave it out. With Pa to Cm we haven't tested the coupling's effect on the formation energy against measurement, and it can differ much between functionals and between programs.", "The hull is built from a list of measured and predicted phases of these elements, in the same method. Most of those were relaxed by a learned potential and then loosely by DFT, which in a few left the potential's cell as it was.", "In our tests the cohesive energies of 22 transition metals missed by 0.4 eV per atom on average, and a compound carries its elements' errors in proportion.", "In our tests the cohesive energies of Th to Cm missed by up to 1 eV per atom.", "A label such as Ag1 counts that element's sites, in the structure's order.", "The formation energy is relative to fcc Ag, α-Np and solid Br₂.", "Our list of phases has no other structure of this formula, so none was compared.", "A partly filled 5f shell has several states in r²SCAN, and a calculation can end in one that is up to 0.1 eV per atom above the lowest, with another gap and another ranking of the magnetic orders.", "The moments on neptunium are the spins alone, without the orbital moment, which opposes the spin and is usually as large or larger. The real moments on neptunium, and their order, may be quite different, or they may vanish.", "Neptunium has no stable isotope, so this crystal is radioactive.", "With spin–orbit coupling a gap in r²SCAN+rVV10 is usually too narrow, so it needn't be nearer the real one than the gap without.", "r²SCAN+rVV10 can choose the wrong magnetic order, or give one to a crystal that really has none."], "caution": "Some of these results are doubtful; see the notes after them.", "structure": {"cell": {"a": 5.859, "b": 6.93, "c": 7.029, "alpha": 81.4, "beta": 64.98, "gamma": 65.98}, "sites": [["Ag", "1a", 0, 0, 0], ["Ag", "1a", -0.2054, 0.6064, 0.7705], ["Np", "1a", 0.6149, 1.1982, 0.554], ["Br", "1a", 0.1162, 0.1874, 0.5633], ["Br", "1a", 0.5122, 0.0059, 0.9652], ["Br", "1a", 0.7106, 0.4039, 0.1623], ["Br", "1a", 0.3002, 0.6058, 0.7697], ["Br", "1a", 0.9208, 0.7822, 0.3702]], "relaxed_in": "r²SCAN+rVV10", "before_relaxation": {"source": "a calculated one from the Alexandria database", "space_group": "P1", "cell": {"a": 5.846, "b": 7.512, "c": 7.519, "alpha": 83.03, "beta": 69.08, "gamma": 68.11}, "sites": [["Ag", "1a", 0, 0, 0], ["Ag", "1a", 0.0158, 0.4715, 0.5546], ["Np", "1a", 0.5134, 0.9957, 0.5019], ["Br", "1a", 0.0036, 0.0017, 0.513], ["Br", "1a", 0.2264, 0.238, 0.8472], ["Br", "1a", 0.4569, 0.3402, 0.2817], ["Br", "1a", 0.5342, 0.6608, 0.7374], ["Br", "1a", 0.7805, 0.7621, 0.1617]]}}, "values": {"formation_energy_eV_per_atom": -1.11, "energy_above_hull_meV_per_atom": 84, "cohesive_energy_eV_per_atom": 3.44, "band_gap_eV": 1.73, "gap_is_direct": false, "least_direct_gap_eV": 1.78, "density_g_per_cm3": 5.99, "volume_Å3_per_atom": 29.52, "magnetic_order": "ferromagnetic", "kind_of_order_is_decided_in_this_method": false, "net_moment_μB_per_formula_unit": 4.0, "formation_energy_with_spin_orbit_eV_per_atom": -1.075, "band_gap_with_spin_orbit_eV": 1.6, "dimensions_of_bonding": 3, "is_polar": true, "nearest_neighbours_Å": {"Ag–Br": 2.73, "Np–Br": 2.85}, "neighbours": {"Ag1 and Ag2": "6 Br at 2.73 to 3.05 Å [AgBr₆ octahedron, uneven bonds, angles 84 to 99°]", "Np": "6 Br at 2.85 to 2.94 Å [NpBr₆ octahedron, angles 87 to 95°]", "Br1": "2 Np at 2.93 and 2.94 Å and 2 Ag at 2.93 and 3.05 Å", "Br2 and Br4": "3 Ag at 2.79 to 2.96 Å and 1 Np at 2.89 to 2.92 Å", "Br3": "2 Ag at 2.73 and 2.84 Å and 1 Np at 2.85 Å", "Br5": "2 Ag at 2.76 and 2.81 Å and 1 Np at 2.85 Å"}, "shortest_distances_of_other_pairs_Å": {"Ag–Np": 3.71}, "lowest_mixture_of_other_formulas": [{"formula": "AgBr", "space_group": "Fm-3m", "share_of_atoms": 0.5, "formation_energy_eV_per_atom": -0.436, "structure_is_from": "the Materials Project"}, {"formula": "NpBr3", "space_group": "P6_3/m", "share_of_atoms": 0.5, "formation_energy_eV_per_atom": -1.952, "structure_is_from": "the Materials Project"}], "energy_above_that_mixture_meV_per_atom": 84}, "notes_on_the_results": {"notes": ["The crystal's relaxation moved far from the starting structure.", "Through its 6 Br, each Ag shares edges with 3 Ag and 3 Np, and corners with 3 Ag (Ag–Br–Ag 171 to 180°) and 1 Np. Through its 6 Br, Np shares edges with 6 Ag, and corners with 2 Ag and 2 Np (Np–Br–Np 176°).", "The magnetic order is undecided, since the lowest states are too close to rank with confidence.", "The band gap is indirect, from the zone-boundary point k = (0, 0, 0.5) to the zone-boundary point k = (0.5, 0.5, 0.5). Both edges of the gap belong to the majority spin. The least direct gap within one spin lies at the zone-boundary point k = (0.5, 0.5, 0.5). r²SCAN puts the filled 5f levels of neptunium too high and the empty ones too low, so the real gap may be much wider than r²SCAN's, as it was by 1.5 to 2 eV in our tests of three dioxides. Here k is in the reciprocal axes of the conventional cell."]}, "run_times": {"relaxation_and_ground_state": ["The learned potential PET-OMat, first guess at the structure, which DFT may not use (8 atoms): 9 s on 4 vCPUs (AMD EPYC).", "r²SCAN+rVV10 single point, 11 runs (8 atoms, spin-polarised): from 60 s (36 k-points, light settings) to 7.2 min (36 k-points) on 4 vCPUs (Intel Xeon), summing to 24 min.", "r²SCAN+rVV10 single point, 18 runs (spin-polarised): from 28 s (16 atoms, 18 k-points, light settings) to 7.9 min (16 atoms, 112 k-points) on 16 vCPUs, summing to 54 min.", "r²SCAN+rVV10 single point (32 atoms, 60 k-points, spin-polarised): 16 min on 32 vCPUs (Intel Xeon).", "r²SCAN+rVV10 relaxation, with its SCF unconverged, 5 runs (spin-polarised): from 2.3 min (16 atoms, 24 k-points) to 25 min (8 atoms, 36 k-points, 11 steps) on 16 vCPUs, summing to 63 min.", "r²SCAN+rVV10 relaxation, 8 runs (spin-polarised): from 3.3 min (8 atoms, 48 k-points, 4 steps) to 25 min (8 atoms, 36 k-points, 29 steps) on 16 vCPUs (Intel Xeon), summing to 97 min.", "r²SCAN+rVV10 relaxation, 5 runs (spin-polarised): from 6.4 min (16 atoms, 112 k-points, 2 steps) to 42 min (32 atoms, 16 k-points, 11 steps) on 32 vCPUs (Intel Xeon), summing to 2.4 h.", "r²SCAN+rVV10 single point with band energies, 3 runs (8 atoms, spin-polarised): from 74 s (36 k-points, bands at 16 k-points) to 3.5 min (224 k-points, bands at 161 k-points) on 16 vCPUs (Intel Xeon), summing to 7.8 min.", "r²SCAN+rVV10+SOC single point with band energies, 2 runs (8 atoms, 36 k-points): 11 min (bands at 16 k-points) and 21 min (with a search for the band edges over many further k-points) on 16 vCPUs (Intel Xeon).", "Together these used 153 vCPU-hours."]}}